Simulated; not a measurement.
{"formula": "K3V(O2)4", "space_group": "I-42m", "property": "piezoelectric response", "method": {"name": "r²SCAN, from the Berry phases and stresses of strained cells, the Born charges and the vibrations at Γ, at 0 K", "program": "dft", "known_error": "In our tests of r²SCAN on three crystals like wurtzite, d₃₃ was 2 to 20% from the measured one, and a soft crystal's coefficients, or those whose electrons' and atoms' parts largely cancel, can be much further off."}, "notes": ["The coefficients are the independent ones of one domain, in Voigt's notation, with x along a and y in the plane of a and b. e is for a held strain, and d for a free crystal. Both change sign in the inverted crystal.", "The remaining notes are on the crystal's structure and ground state.", "The gap in r²SCAN is typically 20 to 30% too narrow, by our tests."], "caution": "Some of these results are doubtful; see the notes after them.", "structure": {"cell": {"a": 6.703, "c": 7.592}, "sites": [["K", "2a", 0, 0, 0], ["K", "4d", 0, 0.5, 0.25], ["V", "2b", 0, 0, 0.5], ["O", "8i", 0.135, 0.135, 0.3162], ["O", "8i", 0.2043, 0.2043, 0.4866]], "relaxed_in": "r²SCAN", "starting_structure": "a calculated one from the Materials Cloud three-dimensional crystals database, as copied in the data set Massive Atomic Diversity"}, "values": {"largest_longitudinal_e_C_per_m2": 0.27, "largest_longitudinal_d_pC_per_N": 8.6, "largest_shear_d_pC_per_N": 30.1, "size_of_hydrostatic_d_pC_per_N": 0.0, "largest_longitudinal_g_mV_m_per_N": 104, "largest_thickness_coupling_k2_percent": 1.5, "largest_shear_thickness_coupling_k2_percent": null, "largest_clamped_film_e31f_C_per_m2": 0.59, "largest_harvesting_figure_GPa": null, "e_C_per_m2": {"e14": -0.11, "e36": -0.49}, "d_pC_per_N": {"d14": -7.4, "d36": -30.1}, "elastic_constants_GPa": {"C11": 90.0, "C12": 27.1, "C13": 18.9, "C33": 59.4, "C44": 15.0, "C66": 16.1}}, "ground_state": {"method": "r²SCAN", "program": "dft", "energy_above_hull_meV_per_atom": 159, "magnetic_order": "none"}, "notes_on_the_results": {"notes": ["The longitudinal e is largest in size along (x, y, z) = (0.58, 0.58, 0.58), at −0.27 C/m². Of that, +0.13 comes from the electrons with the atoms held, and −0.40 from the atoms' shifts.", "A plate's most nearly longitudinal thickness vibration has a coupling k² of up to 1.5%, with the plate's normal along (x, y, z) = (0.57, 0.57, 0.59). Along it, the static permittivity with the cell held is 9.5, and the stiffness against stretching is 61 GPa. A shear thickness vibration's k² is too unsure to count as a result, since a small error in the forces would change it by more than a quarter.", "In a film that its substrate holds in the plane, the transverse coefficient e₃₁,f, which is the charge on its faces for a stretch in the plane, is up to 0.59 C/m² in size, with the film's normal along (x, y, z) = (0.36, 0.36, 0.86). With that normal, e₃₁,f is +0.59 C/m² for a stretch along (x, y, z) = (0.71, −0.71, 0.00), against −0.12 for one across that. Of the +0.59, −0.21 comes from the electrons with the atoms held, and +0.80 from the atoms' shifts, to which the vibration at 52 cm⁻¹ (76% K and 18% O, by kinetic energy) gives +0.57. Its square over the permittivity is too unsure to count as a result, since a small error in the forces would change that by more than a quarter.", "In size, the largest longitudinal d is 8.6 pC/N, along (x, y, z) = (0.58, 0.58, 0.58). The largest voltage coefficient g of a plate with electrodes on its faces, which is d over the free crystal's permittivity, both along its normal, is 104 mV m/N, along (x, y, z) = (0.63, 0.63, 0.46). The largest shear coefficient of any cut is 30.1 pC/N in size, with the field along c, and the shear in the plane normal to the field. The crystal isn't polar, so an equal pressure on all sides gives no polarisation.", "Those oversensitive figures came out as follows: the shear k² 5.8% and e₃₁,f²/ε 3.1 GPa."]}, "run_times": {"this_property": ["r²SCAN DFPT Γ-point phonons, permittivity and Born charges with their ground state (12 atoms, 5×5×5 k-mesh, further k-points of its own for the field's response): 44 s on 16 vCPUs (Intel Xeon).", "r²SCAN single point with Berry-phase polarisation, 5 runs (12 atoms, 6×6×6 k-mesh): 14 to 28 s each on 4 vCPUs (Intel Xeon), summing to 1.8 min.", "Together these used 19 vCPU-minutes."]}}